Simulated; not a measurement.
{"formula": "C11H17N3O4S", "space_group": "P-1", "property": "electric field gradients and quadrupole couplings", "method": {"name": "r²SCAN+rVV10", "program": "dft", "known_error": "In our tests on 74 crystals, 83 quadrupole couplings of various elements lay typically 10% from the measured ones, and within 25% four times in five, though small ones can be far off."}, "notes": ["The gradients are for atoms at rest. Vzz is the tensor's principal value of largest size. A coupling is the size of eQVzz/h, for the isotope's tabulated quadrupole moment Q (Stone, IAEA, INDC(NDS)-0833, 2021). A site's number counts its element's sites in the structure's order.", "Our tests had no ²H, and no ¹⁴N in a molecule. Where water or a CH₃, NH₃ or NH₄ group turns, a measured coupling is an average, and can be far smaller.", "The remaining notes are on the crystal's structure and ground state.", "In a crystal of molecules, the gap in r²SCAN+rVV10 was typically 35 to 45% narrower than by G₀W₀ in our tests."], "caution": "Some of these results are doubtful; see the notes after them.", "structure": {"cell": {"a": 7.193, "b": 9.528, "c": 10.816, "alpha": 73.64, "beta": 72.39, "gamma": 70.26}, "sites": [["C", "2i", 0.0352, 0.1132, 0.2546], ["C", "2i", 0.0553, 0.2312, 0.5616], ["C", "2i", 0.142, 0.1787, 0.1255], ["C", "2i", 0.1584, 0.3259, 0.1048], ["C", "2i", 0.2267, 0.6063, 0.0647], ["C", "2i", 0.2275, 0.0959, 0.0239], ["C", "2i", 0.2683, 0.389, 0.9843], ["C", "2i", 0.3327, 0.1603, 0.9026], ["C", "2i", 0.3564, 0.306, 0.8824], ["C", "2i", 0.3678, 0.4877, 0.681], ["C", "2i", 0.3906, 0.9453, 0.8127], ["H", "2i", 0.0574, 0.8113, 0.6766], ["H", "2i", 0.0614, 0.6338, 0.0961], ["H", "2i", 0.115, 0.5619, 0.3967], ["H", "2i", 0.0934, 0.3864, 0.1856], ["H", "2i", 0.1816, 0.0057, 0.5429], ["H", "2i", 0.2069, 0.716, 0.3002], ["H", "2i", 0.2099, 0.9831, 0.042], ["H", "2i", 0.2293, 0.952, 0.8387], ["H", "2i", 0.4842, 0.8082, 0.5019], ["H", "2i", 0.2731, 0.7108, 0.0269], ["H", "2i", 0.2829, 0.5802, 0.7339], ["H", "2i", 0.2959, 0.5387, 0.1474], ["H", "2i", 0.2663, 0.453, 0.645], ["H", "2i", 0.3993, 0.8556, 0.3778], ["H", "2i", 0.4655, 0.8633, 0.8883], ["H", "2i", 0.4635, 0.9116, 0.7175], ["H", "2i", 0.4834, 0.5241, 0.5983], ["O", "2i", 0.3007, 0.5274, 0.9576], ["O", "2i", 0.3563, 0.845, 0.4734], ["O", "2i", 0.4175, 0.0917, 0.797], ["O", "2i", 0.4743, 0.3598, 0.7654], ["N", "2i", 0.0481, 0.9701, 0.2848], ["N", "2i", 0.0715, 0.0807, 0.5987], ["N", "2i", 0.0938, 0.6766, 0.3673], ["S", "2i", 0.2243, 0.2951, 0.4273]], "relaxed_in": "r²SCAN+rVV10", "starting_structure": "a measured one from the Crystallography Open Database"}, "values": {"sites": {"C1": {"Vzz_1e21_V_per_m2": 2.54, "asymmetry": 0.41}, "C2": {"Vzz_1e21_V_per_m2": 2.7, "asymmetry": 0.5}, "C3": {"Vzz_1e21_V_per_m2": 2.37, "asymmetry": 0.39}, "C4": {"Vzz_1e21_V_per_m2": 1.64, "asymmetry": 0.27}, "C5": {"Vzz_1e21_V_per_m2": 4.63, "asymmetry": 0.01}, "C6": {"Vzz_1e21_V_per_m2": 1.43, "asymmetry": 0.3}, "C7": {"Vzz_1e21_V_per_m2": -3.09, "asymmetry": 0.26}, "C8": {"Vzz_1e21_V_per_m2": -3.24, "asymmetry": 0.27}, "C9": {"Vzz_1e21_V_per_m2": 2.67, "asymmetry": 0.69}, "C10": {"Vzz_1e21_V_per_m2": 4.86, "asymmetry": 0.06}, "C11": {"Vzz_1e21_V_per_m2": 4.82, "asymmetry": 0.08}, "H1": {"Vzz_1e21_V_per_m2": 2.65, "asymmetry": 0.09, "isotope": "2H", "quadrupole_coupling_size_MHz": 0.183, "highest_NQR_line_MHz": 0.141}, "H2": {"Vzz_1e21_V_per_m2": 2.69, "asymmetry": 0.08, "isotope": "2H", "quadrupole_coupling_size_MHz": 0.186, "highest_NQR_line_MHz": 0.143}, "H3": {"Vzz_1e21_V_per_m2": 3.15, "asymmetry": 0.18, "isotope": "2H", "quadrupole_coupling_size_MHz": 0.218, "highest_NQR_line_MHz": 0.173}, "H4": {"Vzz_1e21_V_per_m2": 2.89, "asymmetry": 0.11, "isotope": "2H", "quadrupole_coupling_size_MHz": 0.2, "highest_NQR_line_MHz": 0.155}, "H5": {"Vzz_1e21_V_per_m2": 2.54, "asymmetry": 0.23, "isotope": "2H", "quadrupole_coupling_size_MHz": 0.176, "highest_NQR_line_MHz": 0.142}, "H6": {"Vzz_1e21_V_per_m2": 3.47, "asymmetry": 0.15, "isotope": "2H", "quadrupole_coupling_size_MHz": 0.24, "highest_NQR_line_MHz": 0.189}, "H7": {"Vzz_1e21_V_per_m2": 2.95, "asymmetry": 0.09, "isotope": "2H", "quadrupole_coupling_size_MHz": 0.204, "highest_NQR_line_MHz": 0.157}, "H8": {"Vzz_1e21_V_per_m2": 2.69, "asymmetry": 0.08, "isotope": "2H", "quadrupole_coupling_size_MHz": 0.186, "highest_NQR_line_MHz": 0.143}, "H9": {"Vzz_1e21_V_per_m2": 3.65, "asymmetry": 0.13, "isotope": "2H", "quadrupole_coupling_size_MHz": 0.252, "highest_NQR_line_MHz": 0.197}, "H10": {"Vzz_1e21_V_per_m2": 2.83, "asymmetry": 0.09, "isotope": "2H", "quadrupole_coupling_size_MHz": 0.195, "highest_NQR_line_MHz": 0.151}, "H11": {"Vzz_1e21_V_per_m2": 2.73, "asymmetry": 0.08, "isotope": "2H", "quadrupole_coupling_size_MHz": 0.189, "highest_NQR_line_MHz": 0.145}, "H12": {"Vzz_1e21_V_per_m2": 2.7, "asymmetry": 0.1, "isotope": "2H", "quadrupole_coupling_size_MHz": 0.186, "highest_NQR_line_MHz": 0.144}, "H13": {"Vzz_1e21_V_per_m2": 2.66, "asymmetry": 0.09, "isotope": "2H", "quadrupole_coupling_size_MHz": 0.184, "highest_NQR_line_MHz": 0.142}, "H14": {"Vzz_1e21_V_per_m2": 3.96, "asymmetry": 0.11, "isotope": "2H", "quadrupole_coupling_size_MHz": 0.274, "highest_NQR_line_MHz": 0.213}, "H15": {"Vzz_1e21_V_per_m2": 2.7, "asymmetry": 0.08, "isotope": "2H", "quadrupole_coupling_size_MHz": 0.187, "highest_NQR_line_MHz": 0.144}, "H16": {"Vzz_1e21_V_per_m2": 2.7, "asymmetry": 0.1, "isotope": "2H", "quadrupole_coupling_size_MHz": 0.186, "highest_NQR_line_MHz": 0.145}, "H17": {"Vzz_1e21_V_per_m2": 2.77, "asymmetry": 0.09, "isotope": "2H", "quadrupole_coupling_size_MHz": 0.191, "highest_NQR_line_MHz": 0.148}, "O1": {"Vzz_1e21_V_per_m2": 17.5, "asymmetry": 0.71, "isotope": "17O", "quadrupole_coupling_size_MHz": 10.8, "highest_NQR_line_MHz": 3.01}, "O2": {"Vzz_1e21_V_per_m2": -14.2, "asymmetry": 0.79, "isotope": "17O", "quadrupole_coupling_size_MHz": 8.81, "highest_NQR_line_MHz": 2.41}, "O3": {"Vzz_1e21_V_per_m2": 17.3, "asymmetry": 0.75, "isotope": "17O", "quadrupole_coupling_size_MHz": 10.7, "highest_NQR_line_MHz": 2.94}, "O4": {"Vzz_1e21_V_per_m2": -19.5, "asymmetry": 0.88, "isotope": "17O", "quadrupole_coupling_size_MHz": 12.0, "highest_NQR_line_MHz": 3.25}, "N1": {"Vzz_1e21_V_per_m2": -10.5, "asymmetry": 0.39, "Vzz_axis": "at 42° to its shortest bond (to C)", "isotope": "14N", "quadrupole_coupling_size_MHz": 5.18, "highest_NQR_line_MHz": 4.39}, "N2": {"Vzz_1e21_V_per_m2": -8.43, "asymmetry": 0.7, "Vzz_axis": "at 88° to the line to its nearest atom, an H", "isotope": "14N", "quadrupole_coupling_size_MHz": 4.17, "highest_NQR_line_MHz": 3.86}, "N3": {"Vzz_1e21_V_per_m2": -6.63, "asymmetry": 0.4, "Vzz_axis": "at 86° to the line to its nearest atom, an H", "isotope": "14N", "quadrupole_coupling_size_MHz": 3.28, "highest_NQR_line_MHz": 2.79}, "S": {"Vzz_1e21_V_per_m2": 21.5, "asymmetry": 0.47, "isotope": "33S", "quadrupole_coupling_size_MHz": 36.1, "highest_NQR_line_MHz": 18.7}}}, "ground_state": {"method": "r²SCAN+rVV10", "program": "dft", "energy_above_hull_meV_per_atom": 241, "magnetic_order": "none"}, "notes_on_the_results": {"notes": ["By Löwdin's projections, N1's p orbital along the axis of Vzz holds 1.58 electrons, and the two across it 1.10 each on average; N2's p orbital along the axis of Vzz holds 1.57 electrons, and the two across it 1.18 each on average; N3's p orbital along the axis of Vzz holds 1.62 electrons, and the two across it 1.29 each on average. These counts move charge from anions to cations, so they compare only between sites with like neighbours, and to about 0.03 electron. In our tests such counts followed large changes of a gradient, but not always those of about 10%.", "Where the asymmetry is near 1, Vzz's sign and axis say little.", "The remaining notes are on the crystal's structure and ground state.", "Its volume ends 6% smaller than in the measured structure from which it began. The calculation leaves out thermal and zero-point expansion."]}, "run_times": {"this_property": ["r²SCAN+rVV10 single point with electric field gradients (72 atoms, 72 k-points): 22 s on 16 vCPUs (AMD EPYC).", "r²SCAN+rVV10 single point (72 atoms, 72 k-points): 41 s on 16 vCPUs (AMD EPYC).", "Together these used 17 vCPU-minutes."]}}